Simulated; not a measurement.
{"formula": "Ca2NCl", "space_group": "R-3m", "property": "refractive index and optical absorption", "method": {"name": "r²SCAN by independent particles, moved to HSE06's gap, without excitons, local fields, phonons or spin–orbit coupling", "program": "our DFT code", "known_error": "In our tests on 54 crystals with direct gaps over 1.2 eV, it missed the refractive index measured below the gap by 3% on average, while Abbe numbers were about a quarter too high, and absorption near the edge was often only half the measured."}, "notes": ["The onsets share the error of HSE06's gap. In our tests on 150 semiconductors to which it gave 1 to 4 eV, HSE06 missed the measured gap by 0.3 eV on average, and was up to about 1 eV too narrow in ionic ones.", "Coordinates of k are in the reciprocal axes of the conventional cell.", "The remaining notes are on the crystal's structure and ground state.", "The gap in r²SCAN is typically 20 to 30% too narrow, by our tests."], "structure": {"cell": {"a": 3.647, "c": 19.728}, "sites": [["Ca", "6c", 0, 0, 0.2713], ["N", "3a", 0, 0, 0], ["Cl", "3b", 0, 0, 0.5]], "relaxed_in": "r²SCAN", "starting_structure": "a calculated one from the Materials Project"}, "values": {"refractive_index_at_long_wavelengths": 2.04, "electronic_permittivity": 4.15, "refractive_index_at_589_nm": 2.12, "refractive_index_at_589_nm_by_polarisation": {"across c": 2.11, "along c": 2.12}, "birefringence_at_long_wavelengths": 0.01, "birefringence_at_589_nm": 0.007, "abbe_number": 17, "onset_of_direct_absorption_at_1_per_μm_eV": 3.52, "onset_above_band_gap_eV": 0.02, "onset_of_direct_absorption_at_10_per_μm_eV": 3.97, "direct_absorption_at_589_nm_per_μm": 0, "efficiency_of_an_ideal_solar_cell_0.5_μm_thick_by_direct_absorption_percent": 1.1}, "ground_state": {"method": "r²SCAN", "program": "our DFT code", "energy_above_hull_meV_per_atom": 0, "magnetic_order": "none"}, "notes_on_the_results": {"notes": ["Every transition is moved up by 0.79 eV, which makes the least direct gap 3.51 eV, as in HSE06. That is also its band gap.", "The transition across r²SCAN's least direct gap, at the zone-boundary point k = (0, 0.5, 1), is weak: its Kane energy 2|p|²/m is 0.46 eV, as a mean over polarisations (0.69 across c and 0.00 along c). No transition at that point up to 3.0 eV higher has a mean Kane energy of 1 eV.", "Some polarisation reaches 1 per μm at 3.51 eV, and at 3.64 eV all of them do, a spread of 0.12 eV. By axis, it is first reached at 3.51 eV across c and 3.64 eV along c.", "Up to 11 eV, the mean ε₂, smoothed, has peaks of 4.8 at 5.6 eV, 3.8 at 7.0 eV, 4.7 at 9.5 eV and 3.8 at 10.3 eV.", "The remaining notes are on the crystal's structure and ground state.", "An estimate puts this formula's other structure higher. It rests on a stored DFT result in ABINIT's r²SCAN, shifted by a fit to the scale of our DFT code's r²SCAN. Only the shift depends on a structure that a learned potential relaxed."]}, "run_times": {"this_property": ["Our DFT code, HSE06 single point with band energies (4 atoms, 196 k-points, bands at 2 k-points): 8 s on 16 vCPUs (AMD EPYC).", "Our DFT code, r²SCAN single point with independent-particle optics, 2 runs (4 atoms, 256 k-points): 4 s (1 k-point for the optics, 18 empty bands) and 32 s (26 empty bands) on 4 vCPUs (AMD EPYC).", "Together these used 4.5 vCPU-minutes."]}}